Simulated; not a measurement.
{"formula": "Ba2SnGeSe5", "space_group": "Cmc2_1", "property": "relaxed structure and formation energy", "method": {"name": "r²SCAN+rVV10", "program": "dft"}, "notes": ["The values with spin–orbit coupling rest on a further run, with no atom moved. All the others leave it out.", "The hull is built from a list of measured and predicted phases of these elements, in the same method. Most of those were relaxed by a learned potential and then loosely by DFT, which in a few left the potential's cell as it was.", "The states at the Fermi level are averaged over about 0.1 eV.", "A label such as Ba1 counts that element's sites, in the structure's order.", "Our list of phases has no other structure of this formula, so none was compared."], "values": {"formation_energy_eV_per_atom": -1.302, "energy_above_hull_meV_per_atom": 52, "cohesive_energy_eV_per_atom": 4.13, "band_gap_eV": 0.0, "states_at_fermi_level_per_eV_per_atom": 0.25, "unenhanced_sommerfeld_coefficient_mJ_per_K2_per_mol_of_atoms": 0.58, "density_g_per_cm3": 5.37, "volume_Å3_per_atom": 29.6, "magnetic_order": "none", "formation_energy_with_spin_orbit_eV_per_atom": -1.3, "band_gap_with_spin_orbit_eV": 0.0, "states_at_fermi_level_with_spin_orbit_per_eV_per_atom": 0.25, "dimensions_of_bonding": 3, "is_polar": true, "nearest_neighbours_Å": {"Ge–Se": 2.37, "Sn–Se": 2.67, "Ba–Se": 3.23}, "neighbours": {"Ba1 and Ba2": "8 Se at 3.23 to 3.72 Å", "Sn": "6 Se at 2.67 to 3.34 Å [SnSe₆ octahedron, uneven bonds, angles 77 to 99°]", "Ge": "4 Se (1 at 2.37, 1 at 2.39 and 2 at 2.51 Å) [GeSe₄ tetrahedron, angles 102 to 119°]", "Se1": "2 Ge at 2.51 Å (119° apart), 1 Sn at 3.34 Å and 2 Ba at 3.59 and 3.72 Å", "Se2": "2 Sn at 2.86 Å (99° apart) and 3 Ba (1 at 3.26 and 2 at 3.30 Å)", "Se3": "1 Ge at 2.39 Å, 2 Sn at 3.10 Å and 3 Ba (2 at 3.45 and 1 at 3.63 Å)", "Se4": "1 Sn at 2.67 Å and 4 Ba (2 at 3.23 and 2 at 3.24 Å)", "Se5": "1 Ge at 2.37 Å and 4 Ba (2 at 3.28 and 2 at 3.33 Å)"}, "shortest_distances_of_other_pairs_Å": {"Sn–Ge": 3.81, "Ba–Ge": 3.98}, "lowest_mixture_of_other_formulas": [{"formula": "Ba2GeSe4", "space_group": "P2_1/m", "share_of_atoms": 0.778, "formation_energy_eV_per_atom": -1.604, "structure_is_from": "the Materials Project"}, {"formula": "SnSe", "space_group": "Pnma", "share_of_atoms": 0.222, "formation_energy_eV_per_atom": -0.478, "structure_is_from": "the Materials Project"}], "energy_above_that_mixture_meV_per_atom": 52}, "structure": {"cell": {"a": 4.332, "b": 18.647, "c": 13.192}, "sites": [["Ba", "4a", 0, 0.1196, 0], ["Ba", "4a", 0, 0.1276, 0.3554], ["Sn", "4a", 0, 0.205, 0.6502], ["Ge", "4a", 0, 0.4432, 0.263], ["Se", "4a", 0, 0.0267, 0.6765], ["Se", "4a", 0, 0.2942, 0.0089], ["Se", "4a", 0, 0.3204, 0.3149], ["Se", "4a", 0, 0.3472, 0.6759], ["Se", "4a", 0, 0.4963, 0.9205]], "relaxed_in": "r²SCAN+rVV10", "before_relaxation": {"source": "a calculated one from the Alexandria database", "space_group": "Cmc2_1", "cell": {"a": 4.371, "b": 19.061, "c": 13.438}, "sites": [["Ba", "4a", 0, 0.1214, 0], ["Ba", "4a", 0, 0.1253, 0.3537], ["Sn", "4a", 0, 0.2047, 0.649], ["Ge", "4a", 0, 0.4424, 0.2626], ["Se", "4a", 0, 0.0274, 0.6758], ["Se", "4a", 0, 0.2945, 0.0066], ["Se", "4a", 0, 0.3207, 0.3128], ["Se", "4a", 0, 0.3463, 0.6753], ["Se", "4a", 0, 0.498, 0.9194]]}}, "notes_on_the_results": {"notes": ["DFT reaches this structure both by itself and after a learned potential has taken the relaxation's first steps. No distortion of lower symmetry was looked for, except any that an order of spins or orbitals brings, so the crystal may be unstable against one.", "Through its 8 Se, Ba1 shares faces with 3 Ba, edges with 3 Ba, 3 Sn and 2 Ge, and corners with 4 Ba, 3 Sn and 2 Ge. Through its 8 Se, Ba2 shares faces with 3 Ba, edges with 3 Ba, 3 Sn and 2 Ge, and corners with 4 Ba, 3 Sn and 1 Ge. Through its 6 Se, Sn shares edges with 6 Ba, 2 Sn and 2 Ge, and corners with 6 Ba. Through its 4 Se, Ge shares edges with 4 Ba and 2 Sn, and corners with 3 Ba and 2 Ge (Ge–Se–Ge 119°).", "The formation energy is relative to bcc Ba, grey Sn, diamond Ge and trigonal Se.", "No moments survive from a start with parallel spins.", "Its electrons could fill whole bands, but these overlap the next by at least 0.80 eV."], "on_the_method": {"known_error": "On compounds with a large volume per atom in our tests, it missed measured formation enthalpies by 0.06 eV per atom and volumes by 1.7% on average. Its competing phases and elements may have used any of our builds. Put on one zero, their energies agreed within 0.13 meV per atom in nine of ten, but about one magnetic run in fifty ended in another state."}}, "run_times": {"relaxation_and_ground_state": ["The learned potential PET-MAD, first guess at the structure, which DFT may not use (18 atoms): 10 s on 4 vCPUs (Intel Xeon).", "r²SCAN+rVV10 single point, 2 runs (18 atoms, 20 k-points, spin-polarised): 45 to 54 s each on 4 vCPUs (AMD EPYC).", "r²SCAN+rVV10 single point, 3 runs (18 atoms): from 9 s (81 k-points, light settings) to 28 s (180 k-points) on 16 vCPUs (AMD EPYC), summing to 58 s.", "r²SCAN+rVV10 relaxation, 2 runs (18 atoms): 24 s (24 k-points, 6 steps) and 45 s (80 k-points, 8 steps) on 16 vCPUs (AMD EPYC).", "r²SCAN+rVV10 single point with band energies (18 atoms, 120 k-points, bands at 99 k-points): 55 s on 16 vCPUs (AMD EPYC).", "r²SCAN+rVV10 single point with density of states (18 atoms, 60 k-points, 480-point k-mesh for the density of states): 41 s on 16 vCPUs (AMD EPYC).", "r²SCAN+rVV10+SOC single point with density of states (18 atoms, 60 k-points, 480-point k-mesh for the density of states): 1.9 min on 16 vCPUs (AMD EPYC).", "Together these used 96 vCPU-minutes."]}}